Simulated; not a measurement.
{"layers_of": "Si", "formula": "Si", "series": "Only the coverage changes.", "face": "η₂-CuAl(001)", "about": "Part of a network of reactions for the thermal atomic layer deposition of CuAl on itself. The slab was cut from the crystal at rev-vdW-DF2's lattice (a = 12.064, b = 4.085, c = 6.914 Å), and is 11.3 Å thick, with its lowest 70% of atoms held and Al and Cu outermost. That cell is monoclinic, with β = 124.9°. In rev-vdW-DF2 it had the lowest surface energy of 43 endings of 6 low-index faces that aren't polar, each in its smallest cell, at chemical potentials midway between those of the film's equilibria with its two neighbouring solids. In rev-vdW-DF2's tests of this slab with Cl, CO and an adatom, a finer k-mesh than the energies' moved an energy of adsorption by up to 0.02 eV (1.6%), a wider cell (where the site was the same) by 0.01 eV (1.1%), and more held layers by 0.05 eV (3.6%), where the percentages are of those energies' mean size. The film is taken to be this form of the crystal, though it may grow in another, or be amorphous.", "method": "Plane-wave PAW DFT in our DFT code. rev-vdW-DF2 made the structures and vibrations, from starts that learned potentials proposed, and r²SCAN+rVV10, optB88-vdW and RPBE are single points on those structures. optB88-vdW is close kin to rev-vdW-DF2, so their agreement shows little. RPBE has no dispersion, so it binds large fragments too weakly, to the slab and to each other. A star marks what is adsorbed. Energies are electronic, with no zero-point energy unless they say so. PET-MAD ran with D3 dispersion. The slab is Al60Cu55, with its lowest 80 atoms held, in a cell of 1.23 nm² by 27.5 Å, with a dipole correction. Its k-mesh is 2×2 shifted for structures and 3×3 shifted for energies, which are extrapolated from a Gaussian smearing of 0.2 eV. Each energy had a search for lower electronic states. rev-vdW-DF2's also tested for a magnet, and the other methods have spin only where it found one. Each layer is the lowest that was found with every copy whole and touching the slab, and with no atom of the slab over about 1.8 Å from its site. It has to repeat with the cell, so an order that doesn't fit is missed. Copies may not come within bonding distance, of about 1.25 single bonds, except by metal, Si or B atoms, or as bare P. Nothing here tests a layer against breaking up, or against a compound of the film.", "known_errors": ["Against 9 binding energies of H, O and small molecules on Ru, Rh and Ir, derived from measurements, the mean absolute error was 0.33 eV (29% of the mean size) in rev-vdW-DF2, 0.49 (43%) in r²SCAN+rVV10, 0.33 (29%) in optB88-vdW and 0.29 (25%) in RPBE. In rev-vdW-DF2, all of them were too strong. RPBE's error is mostly that of NH₃ and two alkanes, which it binds too weakly or not at all. In rev-vdW-DF2, 7 differences between them of over 0.2 eV (0.61 on average) were 25% off, and 100% had the right sign. So rev-vdW-DF2 missed our pass mark (0.2 eV and 25%, with differences under 50% off and 85% right in sign). Trends between faces are barely tested. No measured case had a halogen, a precursor or a large ligand, or was on Mo or a compound.", "Against the 7 densest layers seen in vacuum on Ru and Rh, the mean absolute error was 0.10 of a layer (17% of the mean size) in rev-vdW-DF2, 0.14 (23%) in r²SCAN+rVV10, 0.10 (17%) in optB88-vdW and 0.08 (14%) in RPBE. Ours end where one more molecule binds by under 30 kT, partly at assumed temperatures, and Cl's and Br's were 56% and 31% too dense in rev-vdW-DF2, though slow sticking may limit the measured ones. Against 2 measured falls of binding with coverage on Ru, the mean absolute error was 0.18 eV (41% of the mean size) in rev-vdW-DF2, 0.15 (34%) in r²SCAN+rVV10, 0.18 (40%) in optB88-vdW and 0.07 (16%) in RPBE. So rev-vdW-DF2 met our pass mark (20% in the layers, and 0.2 eV and 50% in the falls). No measured case was of a large ligand, or on Mo or a compound.", "For 42 random fragments and faces, a search twice as long from another seed differed by 0.010 eV a copy on average over 216 counts (4% of their mean change with coverage), and 0.24 at worst, where no atom of the slab had moved by over 0.8 Å. Where one had, it was 0.037 eV a copy on average over 69 counts (11% of their mean change with coverage), and 0.23 at worst.", "In 54 random cases with no spin in the narrower cells, VASP's r²SCAN+rVV10 gave the changes in a copy's mean energy with coverage within 0.011 eV of this program's on average (2.4% of their mean size), and 0.05 eV at worst."], "search": "At each count the learned potential PET-MAD began 64 to 112 relaxations, of ordered and random arrangements and of changes to the lowest. Another learned potential also ranked the lowest, with short anneals. DFT relaxed up to 7 of each count, and a lower one may exist.", "reaction": "SiH4(g) → Si* + 2 H2(g)", "how_to_read": "A further copy's energy is the mean for those added since the row before. Structures have z from the clean slab's highest atom. Only the last listed copy vibrates, with everything else still, and it needn't be a typical one.", "clean_face_in_rev-vdW-DF2": {"sides_Å": [[11.86, 0.0], [-5.73, 10.39]], "repeats_of_its_smallest_cell": 5, "work_function_eV": 4.09, "highest_atoms_Å": "Cu -0.30 7.53 -1.24; Cu -3.82 9.61 -1.24; Cu 3.22 5.45 -1.24; Cu 6.74 3.37 -1.24; Cu 10.25 1.30 -1.24; Cu 7.70 0.99 -1.13; Cu 4.18 3.06 -1.13; Cu 5.49 9.30 -1.13; Cu -2.85 7.22 -1.13; Cu 0.66 5.14 -1.13; Al -1.62 9.31 -0.19; Al 0.59 1.00 -0.19; Al 1.90 7.24 -0.19; Al 5.42 5.16 -0.19; Al 8.94 3.08 -0.19; Cu 0.84 9.46 -0.05; Cu 3.05 1.15 -0.05; Cu 4.36 7.38 -0.05; Cu 7.88 5.30 -0.05; Cu -0.47 3.23 -0.05; Al 5.52 1.32 0.00; Al 2.00 3.39 0.00; Al 3.31 9.63 0.00; Al 6.83 7.55 0.00; Al -1.51 5.47 0.00"}, "layers": [{"copies": 1, "per_nm²": 0.8, "each_further_copy_eV": {"rev-vdW-DF2": -0.44, "r²SCAN+rVV10": -0.29, "optB88-vdW": -0.4, "RPBE": -0.25, "range": "0.19 eV, 55% of their mean size (0.15 eV without RPBE)", "signs": "agree"}, "in_rev-vdW-DF2": {"copies_by_their_bonds": {"Si to 3 Al and 2 Cu": 1}, "bonds_to_the_slab_Å": {"Si–Al": "2.51 to 2.53", "Si–Cu": "2.54 to 2.68"}, "mean_bader_charge_e": -1.18, "work_function_eV": 4.36, "largest_move_of_a_slab_atom_Å": 0.31, "the_last_copy's_wavenumbers_cm-1": "221 235 238", "structure_Å": "Si 3.23 5.47 1.32"}}, {"copies": 3, "per_nm²": 2.4, "each_further_copy_eV": {"rev-vdW-DF2": -0.23, "r²SCAN+rVV10": -0.14, "optB88-vdW": -0.17, "RPBE": -0.04, "range": "0.19 eV, 131% of their mean size (0.09 eV without RPBE)", "signs": "agree"}, "mean_of_all_copies_eV": {"rev-vdW-DF2": -0.3, "r²SCAN+rVV10": -0.19, "optB88-vdW": -0.24, "RPBE": -0.11}, "in_rev-vdW-DF2": {"copies_by_their_bonds": {"Si to 3 Al and 2 Cu": 3}, "bonds_to_the_slab_Å": {"Si–Al": "2.48 to 2.55", "Si–Cu": "2.52 to 2.65"}, "to_the_nearest_other_copy_Å": "4.20", "mean_bader_charge_e": -1.11, "work_function_eV": 4.66, "largest_move_of_a_slab_atom_Å": 0.39, "the_last_copy's_wavenumbers_cm-1": "210 236 249", "structure_Å": "Si 3.22 5.45 1.33; Si -0.40 7.59 1.29; Si 6.84 3.31 1.29"}}, {"copies": 5, "per_nm²": 4.1, "each_further_copy_eV": {"rev-vdW-DF2": -0.14, "r²SCAN+rVV10": -0.08, "optB88-vdW": -0.06, "RPBE": 0.07, "range": "0.21 eV, of values near zero (0.08 eV without RPBE)", "signs": "differ, but only by RPBE's"}, "mean_of_all_copies_eV": {"rev-vdW-DF2": -0.24, "r²SCAN+rVV10": -0.15, "optB88-vdW": -0.17, "RPBE": -0.04}, "in_rev-vdW-DF2": {"copies_by_their_bonds": {"Si to 3 Al and 2 Cu": 5}, "bonds_to_the_slab_Å": {"Si–Al": "2.49 to 2.57", "Si–Cu": "2.56 to 2.62"}, "to_the_nearest_other_copy_Å": "4.08 to 4.09", "mean_bader_charge_e": -1.02, "work_function_eV": 4.84, "largest_move_of_a_slab_atom_Å": 0.3, "the_last_copy's_wavenumbers_cm-1": "207 239 247", "structure_Å": "Si -0.28 7.55 1.30; Si 10.27 1.32 1.30; Si -3.80 9.63 1.30; Si 3.23 5.47 1.30; Si 6.75 3.40 1.30"}}, {"copies": 10, "per_nm²": 8.1, "each_further_copy_eV": {"rev-vdW-DF2": 0.13, "r²SCAN+rVV10": 0.18, "optB88-vdW": 0.26, "RPBE": 0.34, "range": "0.21 eV, 92% of their mean size (0.13 eV without RPBE)", "signs": "agree"}, "mean_of_all_copies_eV": {"rev-vdW-DF2": -0.05, "r²SCAN+rVV10": 0.02, "optB88-vdW": 0.04, "RPBE": 0.15}, "in_rev-vdW-DF2": {"copies_by_their_bonds": {"Si to 1 Al and 1 Cu": 3, "Si to 3 Al and 2 Cu": 3, "Si to 2 Al and 1 Cu": 2, "Si to 1 Al": 2}, "bonds_to_the_slab_Å": {"Si–Al": "2.46 to 2.91", "Si–Cu": "2.34 to 2.77"}, "to_the_nearest_other_copy_Å": "2.34 to 2.42", "contacts_of_bonding_length_between_copies": {"Si–Si": 11}, "mean_bader_charge_e": -0.41, "work_function_eV": 4.6, "largest_move_of_a_slab_atom_Å": 0.62, "the_last_copy_is_bonded": "Si to 1 Al", "the_last_copy's_wavenumbers_cm-1": "213 274 283", "structure_Å": "Si -0.29 4.86 1.71; Si -1.61 6.95 1.36; Si 3.27 5.44 1.31; Si 0.30 8.33 1.90; Si 8.13 4.29 2.41; Si 10.42 1.09 1.48; Si -3.81 6.63 2.10; Si 6.30 3.32 1.34; Si -1.65 3.16 2.70; Si 1.42 6.29 2.56"}}, {"copies": 13, "per_nm²": 10.6, "each_further_copy_eV": {"rev-vdW-DF2": -0.06, "r²SCAN+rVV10": 0.02, "optB88-vdW": 0.0, "RPBE": 0.19, "range": "0.25 eV, of values near zero (0.08 eV without RPBE)", "signs": "differ, but only by RPBE's"}, "mean_of_all_copies_eV": {"rev-vdW-DF2": -0.05, "r²SCAN+rVV10": 0.02, "optB88-vdW": 0.03, "RPBE": 0.16}, "in_rev-vdW-DF2": {"copies_by_their_bonds": {"Si to 2 Al": 3, "Si to 1 Al and 1 Cu": 3, "Si to 2 Al and 1 Cu": 3, "Si to 3 Al and 2 Cu": 2, "Si to 1 Al": 2}, "bonds_to_the_slab_Å": {"Si–Al": "2.42 to 3.04", "Si–Cu": "2.34 to 2.71"}, "to_the_nearest_other_copy_Å": "2.34 to 2.43", "contacts_of_bonding_length_between_copies": {"Si–Si": 15}, "mean_bader_charge_e": -0.38, "work_function_eV": 4.64, "largest_move_of_a_slab_atom_Å": 0.42, "the_last_copy_is_bonded": "Si to 1 Al and 1 Cu", "the_last_copy's_wavenumbers_cm-1": "180 280 338", "structure_Å": "Si 5.70 3.03 1.62; Si 10.43 0.47 1.60; Si 10.06 2.67 2.38; Si 3.24 5.74 1.38; Si -3.46 6.14 2.17; Si 2.25 4.18 2.89; Si -0.04 4.22 2.19; Si -0.09 7.80 1.36; Si -1.13 6.25 2.78; Si 7.93 3.81 2.19; Si -3.06 10.39 2.04; Si 6.58 9.53 2.04; Si 3.45 2.24 2.21"}}, {"copies": 15, "per_nm²": 12.2, "each_further_copy_eV": {"rev-vdW-DF2": -0.03, "r²SCAN+rVV10": 0.06, "optB88-vdW": 0.06, "RPBE": 0.21, "range": "0.24 eV, of values near zero (0.09 eV without RPBE)", "signs": "too near zero to tell"}, "mean_of_all_copies_eV": {"rev-vdW-DF2": -0.05, "r²SCAN+rVV10": 0.03, "optB88-vdW": 0.04, "RPBE": 0.16}, "in_rev-vdW-DF2": {"copies_by_their_bonds": {"Si to 1 Al": 5, "Si to 2 Al and 1 Cu": 4, "Si to 1 Al and 1 Cu": 3, "Si to 2 Al and 2 Cu": 1, "Si to 3 Al and 2 Cu": 1, "Si to 1 Cu": 1}, "bonds_to_the_slab_Å": {"Si–Al": "2.43 to 3.01", "Si–Cu": "2.43 to 2.88"}, "to_the_nearest_other_copy_Å": "2.31 to 2.36", "contacts_of_bonding_length_between_copies": {"Si–Si": 20}, "mean_bader_charge_e": -0.26, "work_function_eV": 4.75, "largest_move_of_a_slab_atom_Å": 0.39, "the_last_copy_is_bonded": "Si to 1 Al", "the_last_copy's_wavenumbers_cm-1": "186 307 373", "structure_Å": "Si 4.64 5.83 2.23; Si 3.24 7.70 2.36; Si -2.41 8.63 2.73; Si -0.16 8.49 2.05; Si -3.17 6.73 1.60; Si 7.17 3.34 1.58; Si -3.57 10.53 1.94; Si 5.94 1.81 2.87; Si 1.34 10.25 2.20; Si 3.64 9.99 2.73; Si 0.76 4.46 1.91; Si 3.04 4.07 2.46; Si 3.71 1.87 2.09; Si 7.00 5.42 2.64; Si 1.13 6.66 2.63"}}, {"copies": 18, "per_nm²": 14.6, "each_further_copy_eV": {"rev-vdW-DF2": 0.06, "r²SCAN+rVV10": 0.12, "optB88-vdW": 0.18, "RPBE": 0.36, "range": "0.30 eV, 167% of their mean size (0.12 eV without RPBE)", "signs": "agree"}, "mean_of_all_copies_eV": {"rev-vdW-DF2": -0.03, "r²SCAN+rVV10": 0.04, "optB88-vdW": 0.06, "RPBE": 0.2}, "in_rev-vdW-DF2": {"copies_by_their_bonds": {"Si to 1 Al": 6, "Si to 2 Al and 1 Cu": 5, "Si to 1 Al and 1 Cu": 4, "Si to 3 Al and 2 Cu": 2, "no bond to the slab": 1}, "bonds_to_the_slab_Å": {"Si–Al": "2.46 to 3.01", "Si–Cu": "2.36 to 2.80"}, "to_the_nearest_other_copy_Å": "2.28 to 2.39", "contacts_of_bonding_length_between_copies": {"Si–Si": 25}, "mean_bader_charge_e": -0.24, "work_function_eV": 4.62, "largest_move_of_a_slab_atom_Å": 0.51, "the_last_copy_is_bonded": "Si to 2 Al and 1 Cu", "the_last_copy's_wavenumbers_cm-1": "235 264 379", "structure_Å": "Si 4.30 5.52 2.63; Si 3.69 7.72 2.27; Si -2.58 8.43 2.79; Si -0.38 8.22 2.11; Si -4.13 6.87 1.97; Si 6.95 3.28 1.57; Si -3.43 10.48 2.08; Si 5.91 1.67 2.99; Si 1.02 10.05 2.16; Si 10.13 1.12 1.54; Si 5.89 8.40 1.87; Si 3.18 9.92 3.01; Si 0.08 0.18 2.80; Si 0.44 3.89 2.21; Si 2.70 3.85 2.73; Si 3.73 1.86 2.19; Si 6.59 5.10 3.07; Si 0.26 6.10 1.40"}}, {"copies": 20, "per_nm²": 16.2, "each_further_copy_eV": {"rev-vdW-DF2": 0.5, "r²SCAN+rVV10": 0.57, "optB88-vdW": 0.75, "RPBE": 0.68, "range": "0.25 eV, 40% of their mean size (0.25 eV without RPBE)", "signs": "agree"}, "mean_of_all_copies_eV": {"rev-vdW-DF2": 0.02, "r²SCAN+rVV10": 0.1, "optB88-vdW": 0.13, "RPBE": 0.25}, "in_rev-vdW-DF2": {"copies_by_their_bonds": {"Si to 1 Al": 8, "Si to 2 Al and 1 Cu": 6, "Si to 1 Al and 1 Cu": 4, "Si to 3 Al and 2 Cu": 2}, "bonds_to_the_slab_Å": {"Si–Al": "2.43 to 3.04", "Si–Cu": "2.39 to 2.74"}, "to_the_nearest_other_copy_Å": "2.29 to 2.44", "contacts_of_bonding_length_between_copies": {"Si–Si": 34}, "mean_bader_charge_e": -0.21, "work_function_eV": 4.66, "largest_move_of_a_slab_atom_Å": 0.51, "the_last_copy_is_bonded": "Si to 1 Al and 1 Cu", "the_last_copy's_wavenumbers_cm-1": "187 293 374", "structure_Å": "Si 8.23 7.10 2.20; Si 0.41 0.15 2.63; Si -3.04 10.60 2.16; Si 3.57 10.14 2.93; Si -2.03 8.65 2.92; Si 10.44 1.28 1.42; Si 3.19 5.92 1.86; Si 8.98 4.91 2.35; Si 1.09 6.53 2.83; Si 0.39 2.84 2.50; Si 6.64 3.66 1.25; Si 1.36 10.41 2.07; Si 8.66 2.56 2.65; Si 2.59 3.81 2.83; Si 0.12 8.49 2.08; Si -0.52 4.96 2.13; Si 6.17 2.03 2.95; Si 3.94 2.12 2.04; Si 6.42 8.21 3.17; Si 4.33 7.97 2.23"}}, {"copies": 21, "per_nm²": 17.0, "each_further_copy_eV": {"rev-vdW-DF2": 0.41, "r²SCAN+rVV10": 0.7, "optB88-vdW": 0.67, "RPBE": 0.77, "range": "0.36 eV, 56% of their mean size (0.29 eV without RPBE)", "signs": "agree"}, "mean_of_all_copies_eV": {"rev-vdW-DF2": 0.04, "r²SCAN+rVV10": 0.12, "optB88-vdW": 0.15, "RPBE": 0.27}, "in_rev-vdW-DF2": {"copies_by_their_bonds": {"Si to 1 Al": 9, "Si to 2 Al and 1 Cu": 5, "Si to 1 Al and 1 Cu": 4, "Si to 3 Al and 2 Cu": 2, "Si to 3 Al and 1 Cu": 1}, "bonds_to_the_slab_Å": {"Si–Al": "2.50 to 3.04", "Si–Cu": "2.38 to 2.75"}, "to_the_nearest_other_copy_Å": "2.29 to 2.41", "contacts_of_bonding_length_between_copies": {"Si–Si": 37}, "mean_bader_charge_e": -0.21, "work_function_eV": 4.65, "largest_move_of_a_slab_atom_Å": 0.54, "the_last_copy_is_bonded": "Si to 2 Al and 1 Cu", "the_last_copy's_wavenumbers_cm-1": "131 248 314", "structure_Å": "Si 7.50 6.54 2.31; Si -0.07 0.31 2.77; Si -3.52 10.47 2.14; Si 3.05 9.94 2.91; Si -2.73 8.30 2.55; Si 5.71 4.78 2.72; Si 9.98 0.99 1.34; Si 3.67 5.38 1.56; Si 8.99 4.72 2.36; Si 1.10 6.54 2.65; Si 0.40 2.80 2.30; Si 6.81 3.31 1.20; Si 0.83 10.16 2.16; Si 8.51 2.40 2.71; Si 2.44 3.84 2.94; Si -0.44 8.28 2.49; Si -0.54 4.91 2.19; Si 5.86 1.91 2.89; Si 3.59 1.93 2.17; Si 5.73 8.27 2.15; Si 3.48 7.58 2.50"}}], "denser_layers": "With 22 copies DFT's relaxations left no such layer: a copy rose out of contact with the slab (6 starts). So the last row is where the search ended, and a real layer may saturate before or after it.", "unevenness": "In rev-vdW-DF2 these counts lie above patches of a thinner and a denser layer: 10 (0.45 eV a cell). Either the copies gather into islands, or the cell or the search missed a lower arrangement.", "lower_structures": ["In rev-vdW-DF2, with 20 in the cell, a start in which a copy rose out of contact with the slab ended 0.85 eV a cell lower, so that layer is at best metastable.", "In rev-vdW-DF2, with 21 in the cell, a start in which a copy rose out of contact with the slab ended 0.38 eV a cell lower, so that layer is at best metastable."], "whether_the_methods_agree_on_further_copies": {"margin_eV": 0.05, "on_each_member's_sign": {"agree": 5, "disagree": 2, "too_close_to_tell": 2}, "on_each_pair's_order": {"agree": 33, "disagree": 1, "too_close_to_tell": 2}}, "run_times": ["a search for a fragment's layers with the learned potential PET-MAD (140 atoms): 3,571 s on 16 vCPUs (Intel Xeon).", "anneals by molecular dynamics, and relaxations with a learned potential, and not DFT, 10 runs (116 to 137 atoms): 85 to 148 s each on one shared H100.", "relaxations with a learned potential, and not DFT, 10 runs (116 to 137 atoms): 1 to 2 s each on one shared H100.", "rev-vdW-DF2 relaxation of a slab in our DFT code, 44 runs (115 to 137 atoms): 78 to 1,144 s each on 16 vCPUs (AMD EPYC, Intel Xeon).", "rev-vdW-DF2 single point on a slab in our DFT code, with a search for lower electronic states, 11 runs (115 to 136 atoms): 61 to 1,422 s each on 16 vCPUs (AMD EPYC, Intel Xeon).", "r²SCAN+rVV10 single point on a slab in our DFT code, with a search for lower electronic states, 10 runs (115 to 136 atoms): 171 to 742 s each on 16 vCPUs (AMD EPYC, Intel Xeon).", "optB88-vdW single point on a slab in our DFT code, with a search for lower electronic states, 10 runs (115 to 136 atoms): 55 to 291 s each on 16 vCPUs (AMD EPYC, Intel Xeon).", "RPBE single point on a slab in our DFT code, with a search for lower electronic states, 10 runs (115 to 136 atoms): 43 to 154 s each on 16 vCPUs (AMD EPYC, Intel Xeon).", "rev-vdW-DF2 force constants of an adsorbate by finite differences in our DFT code, 9 runs (116 to 136 atoms): 138 to 375 s each on 16 vCPUs (AMD EPYC, Intel Xeon)."]}